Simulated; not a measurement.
{"formula": "Mg3ZnSe4", "space_group": "P-43m", "property": "point defect", "of": {"defect": "Zn on Se's site"}, "method": {"name": "DD-RSH-CAM supercell at one k-point, with the atoms held where r²SCAN+rVV10 left them after a search in PBEsol, and corrected for its size", "program": "VASP 6.6.1, with our DFT code for the band gap and the permittivities, and pydefect 0.10.1 for the correction", "known_error": "This sort of defect wasn't checked systematically, but donors' levels deeper than 0.1 eV were 0.4 eV from measured ones on average, and anion vacancies' 0.2 eV."}, "notes": ["Charges from +4 to −4 were calculated, in a supercell of 48 atoms whose images lie 10.1 Å apart. There, at one mean-value k-point, away from Γ, VASP relaxed 33 defect structures with PBEsol, and then, with r²SCAN+rVV10, the best at each charge that the defect held. A relaxation stops, often at its first step in the second functional, once it is predicted to gain under 4 meV more in the first or 8 meV in the second, and that gain is counted. One that runs out of steps may have up to 50 meV left. The size correction (after Kumagai and Oba) uses a static permittivity of 7.3.", "The remaining notes are on the crystal's structure and ground state.", "The gap in r²SCAN+rVV10 is typically 20 to 30% too narrow, by our tests."], "caution": "Some of these results are doubtful; see the notes after them.", "values": {"host_band_gap_eV": 4.12, "stable_charges": [4, 2, 1, 0, -1], "further_charges_may_be_stable": true, "transition_levels": [{"charges": "+4/+2", "above_valence_band_eV": 0.98, "below_conduction_band_eV": 3.14}, {"charges": "+2/+1", "above_valence_band_eV": 2.63, "below_conduction_band_eV": 1.49}, {"charges": "+1/0", "above_valence_band_eV": 2.86, "below_conduction_band_eV": 1.26}, {"charges": "0/-1", "above_valence_band_eV": 3.82, "below_conduction_band_eV": 0.3}]}, "structure": {"cell": {"a": 5.857}, "sites": [["Mg", "3c", 0, 0.5, 0.5], ["Zn", "1a", 0, 0, 0], ["Se", "4e", 0.2434, 0.2434, 0.2434]], "relaxed_in": "r²SCAN+rVV10", "starting_structure": "a calculated one from the Alexandria database"}, "ground_state": {"method": "r²SCAN+rVV10", "program": "our DFT code", "energy_above_hull_meV_per_atom": 31, "magnetic_order": "none"}, "notes_on_the_results": {"notes": ["VASP then ran DD-RSH-CAM on eight of the defect's structures and on the perfect cell, with the atoms held. Those are the states that were stable in r²SCAN or might become so, and the hybrid hasn't tested any other charge. The valence-band top is the perfect cell's highest level, moved by r²SCAN's step from its k-point to the true top, and the gap of 4.1 eV is DD-RSH-CAM's by our DFT code. DD-RSH-CAM's share of exact exchange falls from 100% at short range to 21% at long range, which is the inverse of the crystal's electronic permittivity, and is half way between at 0.4 Å.", "As the Fermi level rises through the gap, the defect's charge goes from +4 to +2, then +1, then 0, then −1. (+4/+2) lies 0.98 eV above the valence-band top and 3.14 eV below the conduction-band bottom. It takes more than one electron at once, but there the charge +3 lies 0.09 eV higher, so near that a negative U isn't shown. (+2/+1) lies 2.63 eV above the valence-band top and 1.49 eV below the conduction-band bottom. (+1/0) lies 2.86 eV above the valence-band top and 1.26 eV below the conduction-band bottom. (0/−1) lies 3.82 eV above the valence-band top and 0.30 eV below the conduction-band bottom.", "Counting from the valence-band top, the study from r²SCAN+rVV10's energies, in HSE06's gap of 3.2 eV, has (+4/+2) at 0.31 eV; (+2/+1) at 1.88 eV; (+1/0) at 2.07 eV; (0/−1) at 3.12 eV. That puts (+4/+2) 2.94 eV, (+2/+1) 1.37 eV, (+1/0) 1.18 eV and (0/−1) 0.13 eV below HSE06's conduction-band bottom.", "At a charge of −1, with one unpaired electron and 36% of the atoms' spin on one Zn, it has 1 Zn at 2.34 Å and 3 Mg at 2.54 to 2.70 Å, where Se had 1 Zn at 2.47 Å and 3 Mg at 2.56 Å, and lies 0.6 Å off the site, and one Zn atom has moved 0.9 Å off its site. At a charge of 0, it has 1 Zn at 2.36 Å and 3 Mg at 2.68 to 2.82 Å, where Se had 1 Zn at 2.47 Å and 3 Mg at 2.56 Å, and lies 0.6 Å off the site, and one Zn atom has moved 1.1 Å off its site. At a charge of +1, with one unpaired electron and 58% of the atoms' spin on two Zn, it has 1 Zn at 2.45 Å and 3 Mg at 2.86 to 3.15 Å, where Se had 1 Zn at 2.47 Å and 3 Mg at 2.56 Å, and lies 0.5 Å off the site. At a charge of +2, it has 3 Se at 2.71 to 2.74 Å and 6 Mg at 2.77 to 3.29 Å, where Se had 1 Zn at 2.47 Å and 3 Mg at 2.56 Å (of which 1 Zn is now 5.36 Å away), and lies 2.2 Å off the site. At a charge of +4, it has 3 Se at 2.38 Å, where Se had 1 Zn at 2.47 Å and 3 Mg at 2.56 Å (of which 3 Mg are now 3.58 to 3.61 Å away and 1 Zn is now 6.12 Å away), and lies 3.0 Å off the site.", "At a charge of +2 and +4 it has moved so far that it is really an interstitial beside a vacancy. Only the nearest neighbours are listed, so longer bonds may be left out.", "The charge +1 is stable by only 0.11 eV, which is within this method's error, so it may not be stable at all."]}, "run_times": {"this_property": ["Our DFT code, r²SCAN DFPT permittivity and Born charges with their ground state (8 atoms, 5×5×5 k-mesh, further k-points of its own for the field's response): 39 s on 4 vCPUs (Intel Xeon Platinum 8259CL).", "Our DFT code, RPA@r²SCAN dielectric matrix at one q-point with its ground state (8 atoms, 4 k-points, 838 empty bands, 150 eV screening cutoff): 11 s on 16 vCPUs (AMD EPYC).", "Our DFT code, DD-RSH-CAM single point (8 atoms, 54 k-points): 12 s on 16 vCPUs (AMD EPYC).", "Our DFT code, r²SCAN single point, 2 runs (8 atoms): 7 s (54 k-points) and 27 s (256 k-points) on 4 vCPUs.", "Our DFT code, r²SCAN single point with band energies, 3 runs (8 atoms): from 4 s (54 k-points, bands at 2 k-points) to 9 s (54 k-points, bands at 19 k-points) on 4 vCPUs, summing to 21 s.", "Our DFT code, HSE06 single point (8 atoms, 54 k-points): 9 s on 16 vCPUs (AMD EPYC).", "Our DFT code, r²SCAN DFPT Γ-point phonons, permittivity and Born charges with their ground state (8 atoms, 5×5×5 k-mesh, further k-points of its own for the field's response): 71 s on 4 vCPUs (Intel Xeon 6975P-C).", "pydefect, finite-size charge corrections, 44 runs: 2 to 3 s each on 4 vCPUs (AMD EPYC), summing to 98 s.", "Its runs, timed or not, include those on the perfect crystal, and the semilocal search for the defect's structures."]}}